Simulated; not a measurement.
{"formula": "ScZn3", "space_group": "P6_3/mmc", "property": "relaxed structure and formation energy", "method": {"name": "r²SCAN", "program": "dft", "known_error": "On alloys and other crystals with few anions or none in our tests, it missed measured formation enthalpies by 0.05 eV per atom and volumes by 1.5% on average. Its competing phases and elements may have used any of our builds. Put on one zero, their energies agreed within 0.13 meV per atom in nine of ten, but about one magnetic run in fifty ended in another state."}, "notes": ["A learned potential took the relaxation's first steps, and DFT finished it. No distortion of lower symmetry was looked for, except any that an order of spins or orbitals brings, so the crystal may be unstable against one.", "The hull is built from a list of measured and predicted phases of these elements, in the same method. Most of those were relaxed by a learned potential and then loosely by DFT, which in a few left the potential's cell as it was.", "In our tests the cohesive energies of 22 transition metals missed by 0.4 eV per atom on average, and a compound carries its elements' errors in proportion.", "The states at the Fermi level are averaged over about 0.1 eV.", "The formation energy is relative to hcp Sc (ferromagnetic in r²SCAN, unlike the real metal; the moments lower that metal by about 40 meV per Sc atom) and hcp Zn.", "The relaxed crystal is itself among the listed phases, one from the Materials Project."], "structure": {"cell": {"a": 5.86, "c": 4.323}, "sites": [["Sc", "2c", "1/3", "2/3", 0.25], ["Zn", "6h", 0.8428, 0.6856, 0.25]], "relaxed_in": "r²SCAN", "before_relaxation": {"source": "a calculated one from the Materials Project", "space_group": "P6_3/mmc", "cell": {"a": 5.866, "c": 4.333}, "sites": [["Sc", "2c", "1/3", "2/3", 0.25], ["Zn", "6h", 0.8427, 0.6854, 0.25]]}}, "values": {"formation_energy_eV_per_atom": -0.329, "energy_above_hull_meV_per_atom": 30, "cohesive_energy_eV_per_atom": 2.44, "band_gap_eV": 0.0, "states_at_fermi_level_per_eV_per_atom": 0.41, "unenhanced_sommerfeld_coefficient_mJ_per_K2_per_mol_of_atoms": 0.98, "density_g_per_cm3": 6.23, "volume_Å3_per_atom": 16.07, "magnetic_order": "none", "dimensions_of_bonding": 3, "is_polar": false, "nearest_neighbours_Å": {"Zn–Zn": 2.69, "Sc–Zn": 2.81}, "neighbours": {"Sc": "12 Zn (6 at 2.81 and 6 at 2.93 Å) [anticuboctahedron]", "Zn": "8 Zn (4 at 2.69, 2 at 2.76 and 2 at 3.10 Å) and 4 Sc (2 at 2.81 and 2 at 2.93 Å) [anticuboctahedron]"}, "lowest_mixture_of_other_formulas": [{"formula": "Sc2Zn7", "space_group": "Cmcm", "share_of_atoms": 0.75, "formation_energy_eV_per_atom": -0.327, "structure_is_by_analogy": true}, {"formula": "ScZn2", "space_group": "P6/mmm", "share_of_atoms": 0.25, "formation_energy_eV_per_atom": -0.407, "structure_is_by_analogy": true}], "energy_above_that_mixture_meV_per_atom": 18}, "notes_on_the_results": {"notes": ["The crystal lies 30 meV per atom above another structure of this formula, one built by analogy with a form of LuZn₃, in space group Pnma. That structure has a formation energy of −0.359 eV per atom and 16.2 Å³ per atom, and is listed with 16 atoms in its primitive cell. On its own mesh of k-points, that structure's gap is zero in r²SCAN.", "No lower state came from starting with parallel or opposed spins."]}, "run_times": {"relaxation_and_ground_state": ["r²SCAN single point, 11 runs: from 7 s (8 atoms, 288 k-points, light settings) to 46 s (16 atoms, 144 k-points, spin-polarised, light settings) on 4 vCPUs, summing to 3.5 min.", "r²SCAN relaxation (8 atoms, 441 k-points, 4 steps): 12 s on 4 vCPUs (Intel Xeon Platinum 8259CL).", "r²SCAN single point with band energies (8 atoms, 441 k-points, bands at 152 k-points): 14 s on 4 vCPUs (Intel Xeon 6975P-C).", "Together these used 16 vCPU-minutes."]}}